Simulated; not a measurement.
{"formula": "Y8Zn", "space_group": "I4/mmm", "property": "magnetic ground state among collinear orders", "method": {"name": "r²SCAN", "program": "dft", "known_error": "On metals with no moment on V to Ni or in an f shell in our tests, it told rightly whether a magnet has a net moment or is an antiferromagnet in 4 of 7, gave moments to 7 of 18 that have no magnetic order, and made weak magnets' moments several times too large. Its competing phases and elements may have used any of our builds. Put on one zero, their energies agreed within 0.13 meV per atom in nine of ten, but about one magnetic run in fifty ended in another state."}, "notes": ["The moments are spins alone, and a site's is that within a sphere whose radius is about 0.4 of its atom's shortest bond.", "A label such as Y1 counts that element's sites, in the structure's order."], "caution": "Some of these results are doubtful; see the notes after them.", "values": {"magnetic_order": "antiferromagnetic", "kind_of_order_is_decided_in_this_method": true, "net_moment_μB_per_formula_unit": 0.0, "site_moments_μB": {"Y1": [0.45, -0.45, 0.25, -0.25, 0.11, -0.11], "Y2": [0.15, -0.15, 0.09, -0.09]}, "list_of_orders": [{"order": "spins opposed in none of the Y1–Y1 pairs at 3.44 Å, half of the Y1–Y2 pairs at 3.49 Å and 3/4 of the Y1–Y1 pairs at 4.87 Å (0.2 to 0.4 μB on only half of the Y)", "energy_meV_per_magnetic_atom": -40}, {"order": "spins opposed in none of the Y1–Y1 pairs at 3.44 Å, half of the Y1–Y2 pairs at 3.49 Å, 2/3 of the Y1–Y1 pairs at 4.87 Å and all of the Y2–Y2 pairs at 4.88 Å (0.3 μB on only half of the Y)", "energy_meV_per_magnetic_atom": -37}, {"order": "spins opposed in all of the Y1–Y1 pairs at 3.44 Å and none at 4.87 Å (0.3 μB on only half of the Y)", "energy_meV_per_magnetic_atom": -18.4}, {"order": "parallel spins", "energy_meV_per_magnetic_atom": 0}]}, "structure": {"cell": {"a": 10.695, "c": 4.875}, "sites": [["Y", "8h", 0.3391, 0.3391, 0], ["Y", "8i", 0.3305, 0, 0], ["Zn", "2a", 0, 0, 0]], "relaxed_in": "r²SCAN", "starting_structure": "a calculated one from the Alexandria database"}, "ground_state": {"method": "r²SCAN", "program": "dft", "energy_above_hull_meV_per_atom": 162}, "notes_on_the_results": {"notes": ["By their coarse meshes of k-points, the list's energies can be several meV off.", "Spins are parallel out to 3.44 Å, and opposed in half of the Y1–Y1 pairs at 3.63 Å and in 3/4 at 4.87 Å. That leaves out the Y atoms with smaller moments. DFT often gives a metal weak moments that the real one lacks, so this one's may not be real.", "This is the lowest state found from 21 collinear starts. The list's distances and energies, per magnetic atom, are from rougher runs with fewer k-points, on one structure close to the final one. The order that ends lowest has none of Y1–Y1 at 3.44 Å, half of Y1–Y2 at 3.49 Å, 3/4 of Y1–Y1 at 4.87 Å and all of Y2–Y2 at 4.88 Å opposed. With the two compared states relaxed and with the full k-points, this state lies 13.4 meV per magnetic atom below parallel spins. The list leaves out further states, from −7.3 up. The atoms that count as magnetic here are 3/8 of the Y.", "In its magnetic order, a distortion strains the crystal by up to 0.3% and shifts atoms by up to 0.03 Å, which is averaged out in the structure that is given."]}}